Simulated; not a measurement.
{"formula": "Sr2CaPd4Zn3", "space_group": "P-4m2", "property": "plasma frequency and Fermi velocity", "method": {"name": "r²SCAN", "program": "The DFT code and BoltzTraP2 26.3.1", "known_error": "In our tests on 28 metals, its plasma frequencies missed the measured ones by 13% in the median and were mostly too high, most of all in the magnets Fe and FeSn, at 1.7 and 2.6 times the measured."}, "notes": ["BoltzTraP2 interpolated the bands from 105 irreducible k-points. The sums over the Fermi surface are at 300 K, without spin–orbit coupling. The plasma frequency is Drude's, unscreened. All electrons are taken to have one mean free path λ, which isn't calculated. Correlations that make electrons heavier are left out."], "structure": {"cell": {"a": 4.353, "c": 11.218}, "sites": [["Sr", "2g", 0, 0.5, 0.2745], ["Ca", "1a", 0, 0, 0], ["Pd", "1c", 0.5, 0.5, 0.5], ["Pd", "1d", 0, 0, 0.5], ["Pd", "2g", 0, 0.5, 0.8448], ["Zn", "1b", 0.5, 0.5, 0], ["Zn", "2g", 0, 0.5, 0.6172]], "relaxed_in": "r²SCAN", "starting_structure": "a calculated one from the Alexandria database"}, "values": {"plasma_frequency_eV": 3.79, "rms_fermi_velocity_1e5_m_per_s": 5.13, "resistivity_times_mean_free_path_1e-16_ohm_m2": 21.2, "lowest_plasma_frequency_eV": 3.67, "highest_plasma_frequency_eV": 4.01, "resistivity_times_mean_free_path_along_best_axis_1e-16_ohm_m2": 17.9, "resistivity_times_mean_free_path_along_worst_axis_1e-16_ohm_m2": 23.4}, "ground_state": {"method": "r²SCAN", "program": "dft", "energy_above_hull_meV_per_atom": 55, "magnetic_order": "none"}, "notes_on_the_results": {"notes": ["The plasma frequency is 3.67 eV in the ab plane and 4.01 along c, with a root mean square of 3.79. On their own k-mesh, these sums have 0.44 states per eV and atom at the Fermi level.", "The resistivity times λ is 23.4 × 10⁻¹⁶ Ω m² in the ab plane and 17.9 along c, with a harmonic mean of 21.2."]}, "run_times": {"this_property": ["r²SCAN single point with band energies (10 atoms, 200 k-points, bands at 50 k-points): 27 s on 4 vCPUs (AMD EPYC).", "r²SCAN single point with band energies, 2 runs (10 atoms, 200 k-points): 13 s (bands at 105 k-points) and 39 s (bands at 320 k-points) on 16 vCPUs (AMD EPYC).", "BoltzTraP2, band interpolation and Boltzmann transport, 2 runs (10 atoms, 7 bands): 9 s (50 irreducible k-points) and 9 s (105 irreducible k-points) on 4 vCPUs (AMD EPYC).", "Together these used 17 vCPU-minutes."]}}